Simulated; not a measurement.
{"formula": "HfZr2Pd4As4", "space_group": "Pm", "property": "Seebeck coefficient against doping and temperature", "of": {"carriers": "electrons"}, "method": {"name": "Boltzmann equation at a constant relaxation time, on r²SCAN's bands with spin–orbit coupling", "program": "The DFT code and BoltzTraP2 26.3.1", "known_error": "In our tests on six undoped semimetals at 300 K, it had the wrong sign in four, and missed the measured coefficients by 9 to 177 μV/K. In later tests with the DFT code on ScAs and WSi₂, whose bands overlap by over 1 eV, it had the right signs, and missed their small coefficients by up to 7 μV/K. Our only test on a doped crystal whose bands overlap by over 0.1 eV in r²SCAN was Cu₃SbSe₄, which is really a semiconductor, and there it missed measured coefficients by up to 340 μV/K."}, "notes": ["BoltzTraP2 interpolated the bands from 731 k-points that symmetry leaves distinct, and misses further points near the edges by about 2 meV.", "Each mass is that of one parabolic band with as many electrons and the same conductivity or Seebeck coefficient. Those are of the electrons alone, and count the undoped crystal's own among them.", "The values without an axis are for grains of all orientations side by side. In so low a symmetry the axes are the conductivity's principal ones, which are found anew at each doping and temperature.", "While one sign of carrier conducts, the coefficient depends on how the relaxation time changes with energy, and not on its length. The second set of values has scattering in proportion to the density of states, which in doped crystals missed measurements by more, nearly always falling short, and sometimes had the wrong sign. Among undoped semimetals it had the measured sign in CoSi, NbP, NbAs, TaAs and ScAs, but on r²SCAN's bands not in Fe₂VAl.", "Doping only moves the Fermi level in the static crystal's bands, which is crude at 10²¹ per cm³. Phonon drag and polarons are left out, and whether the crystal can be so doped or so heated isn't calculated."], "caution": "Some of these results are doubtful; see the notes after them.", "values": {"net_doping_per_cm3": [1e+18, 1e+19, 1e+20, 1e+21], "seebeck_coefficient_microvolt_per_K": {"300 K": [-7, -8, -11, -20], "600 K": [2, 1, -5, -33], "900 K": [8, 8, 2, -34]}, "seebeck_coefficient_with_scattering_by_density_of_states_microvolt_per_K": {"300 K": [7, 7, 4, 0], "600 K": [12, 12, 11, 10], "900 K": [17, 17, 17, 20]}, "seebeck_coefficient_by_axis_microvolt_per_K": {"best conducting": {"300 K": [-10, -10, -12, -24], "600 K": [4, 3, -3, -41], "900 K": [21, 21, 15, -22]}, "second": {"300 K": [-6, -7, -14, -17], "600 K": [-2, -3, -13, -27], "900 K": [-3, -4, -11, -46]}, "third": {"300 K": [-3, -3, -1, -14], "600 K": [4, 4, 5, -29], "900 K": [1, 1, 1, -33]}}, "conductivity_over_relaxation_time_1e18_per_ohm_m_s": {"300 K": [18, 19, 19, 26], "600 K": [21, 21, 21, 26], "900 K": [23, 23, 23, 26]}, "conductivity_over_relaxation_time_by_axis_1e18_per_ohm_m_s": {"best conducting": {"300 K": [24, 24, 24, 35], "600 K": [26, 26, 26, 33], "900 K": [30, 30, 30, 32]}, "second": {"300 K": [21, 21, 22, 32], "600 K": [23, 23, 24, 32], "900 K": [26, 26, 26, 32]}, "third": {"300 K": [11, 11, 11, 11], "600 K": [12, 12, 12, 12], "900 K": [14, 14, 14, 15]}}, "undoped_seebeck_coefficient_microvolt_per_K": {"300 K": -7, "600 K": 2, "900 K": 8}, "undoped_seebeck_coefficient_with_scattering_by_density_of_states_microvolt_per_K": {"300 K": 7, "600 K": 12, "900 K": 17}, "undoped_seebeck_coefficient_by_axis_microvolt_per_K": {"best conducting": {"300 K": -10, "600 K": 4, "900 K": 21}, "second": {"300 K": -6, "600 K": -2, "900 K": -3}, "third": {"300 K": -4, "600 K": 4, "900 K": 1}}, "undoped_conductivity_over_relaxation_time_1e18_per_ohm_m_s": {"300 K": 18, "600 K": 21, "900 K": 23}, "undoped_conductivity_over_relaxation_time_by_axis_1e18_per_ohm_m_s": {"best conducting": {"300 K": 24, "600 K": 26, "900 K": 30}, "second": {"300 K": 21, "600 K": 23, "900 K": 26}, "third": {"300 K": 11, "600 K": 12, "900 K": 14}}, "undoped_carriers_of_each_sign_per_cm3": {"300 K": 2.3e+20, "600 K": 2.9e+20, "900 K": 4.1e+20}, "fermi_level_above_the_conduction_band_bottom_eV": {"300 K": [0.12, 0.12, 0.14, 0.27], "600 K": [0.11, 0.12, 0.13, 0.26], "900 K": [0.11, 0.11, 0.12, 0.24]}, "conductivity_mass_in_electron_masses": {"300 K": [0.79, 0.79, 0.84, 1.2], "600 K": [0.94, 0.94, 0.98, 1.3], "900 K": [1.2, 1.2, 1.2, 1.6]}, "seebeck_mass_in_electron_masses": {"300 K": [1.1, 1.1, 1.1, 1.1], "600 K": [1.1, 1.1, 1.1, 1.1], "900 K": [1.1, 1.1, 1.1, 1.2]}, "highest_power_factor_over_relaxation_time_1e10_W_per_m_K2_s": {"300 K": 0.99, "600 K": 2.9, "900 K": 3.0}, "doping_at_that_power_factor_per_cm3": {"300 K": 1e+21, "600 K": 1e+21, "900 K": 1e+21}, "seebeck_coefficient_at_that_power_factor_microvolt_per_K": {"300 K": -20, "600 K": -33, "900 K": -34}, "overlap_of_these_bands_eV": 0.34}, "structure": {"cell": {"a": 6.624, "b": 3.918, "c": 7.692, "beta": 90.29}, "sites": [["Hf", "1a", 0, 0, 0], ["Zr", "1a", 0.4944, 0, 0.1327], ["Zr", "1b", 0.9215, 0.5, 0.6223], ["Pd", "1a", 0.0881, 0, 0.3727], ["Pd", "1a", 0.6015, 0, 0.7507], ["Pd", "1b", 0.3051, 0.5, 0.8722], ["Pd", "1b", 0.8208, 0.5, 0.2507], ["As", "1a", 0.2048, 0, 0.6858], ["As", "1a", 0.6832, 0, 0.4371], ["As", "1b", 0.2207, 0.5, 0.1952], ["As", "1b", 0.7124, 0.5, 0.9374]], "relaxed_in": "r²SCAN", "starting_structure": "a calculated one from the Open Quantum Materials Database"}, "ground_state": {"method": "r²SCAN", "program": "dft", "energy_above_hull_meV_per_atom": 0, "magnetic_order": "none"}, "notes_on_the_results": {"notes": ["The undoped crystal's own electrons and holes change the coefficient by 10 μV/K or more up to 10²¹ per cm³ at 300 K, up to 10²¹ at 600 K and up to 10²¹ at 900 K, and the second set's often at heavier doping and lower temperature too. Those values, of which some even have their sign reversed, hang on the overlap, and on giving electrons and holes the same relaxation time. r²SCAN can close a real gap. HSE06 gives these bands no gap.", "The bands have an overlap of 0.34 eV, against an overlap of 0.34 eV without spin–orbit coupling. A narrow gap or an overlap can change much with the method, and these results with it.", "Within 0.3 eV of their bottom, the conduction bands have minima at a point near k = (0.05, 0, −0.33) (2 valleys, in one spin–orbit branch) and at a point near k = (0.08, 0, −0.35) (2 valleys, in one spin–orbit branch, 0.02 eV higher). Here k is in the reciprocal axes of the conventional cell. Valleys with a barrier of under 15 meV between them count as one. Where the coupling parts the spins, a valley that is named for a point may lie beside it.", "If the real crystal has a gap, even HSE06 may leave it too narrow or closed, since the structure was relaxed without one, which can move the bonds that set it.", "The undoped values hang on the overlap, and the coefficient above all on the assumption that electrons and holes have the same relaxation time. At 300 K the two sets disagree even in its sign, so the bands alone don't settle it.", "The highest power factor is sought among the dopings of 10¹⁷ to 10²¹ per cm³ that give the coefficient the carriers' own sign, and leave the Fermi level within 0.5 eV of the overlap. At 300, 600 and 900 K it is still rising at one of those limits. At 300, 600 and 900 K its coefficient is under 100 μV/K in size, so the carriers' own conduction of heat would leave a poor thermoelectric."]}, "run_times": {"this_property": ["r²SCAN+SOC single point with band energies, 6 runs (11 atoms, 270 k-points): from 49 s (bands at 59 k-points) to 3.4 min (bands at 197 k-points) on 16 vCPUs, summing to 11 min.", "BoltzTraP2, band interpolation and Boltzmann transport (11 atoms, 20 bands, 731 irreducible k-points): 36 s on 4 vCPUs (AMD EPYC).", "BoltzTraP2, band interpolation and search for valleys (11 atoms, 20 bands, 731 irreducible k-points): 23 s on 4 vCPUs (AMD EPYC).", "Together these used 3.1 vCPU-hours."]}}